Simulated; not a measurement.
{"material": "amorphous LaAlO₃", "defect": "P in place of O", "method": "These results are calculated by density functional theory, in the hybrid HSE06 unless a key names another functional. The film is modelled by 6 periodic cells, with no surface, which were chosen from 8 for a low energy and a wide gap. First the learned potential PET-MAD-S 1.6 quenched them from the melt at about 60 K/ps, with springs to keep hot anions from pairing. r²SCAN then aged each by keeping whichever of over 100 local disturbances lowered it, and r²SCAN+rVV10 relaxed it to zero stress. Plain r²SCAN then relaxed its atoms once more. Each site is a random O atom of a cell. The film only relaxes about the defect, and isn't melted or annealed with it, so an impurity that was there during growth may be bonded otherwise. Our plane-wave PAW DFT code relaxed each charge at fixed volume and spin, first in r²SCAN (500 eV) from distorted starts and from the neighbouring charges' structures, and then in HSE06 (450 eV) from the best of those, at the k-point (¼, ¼, ¼), with Γ too for the band edges. Spin–orbit coupling and zero-point motion are left out. Charged cells have Kumagai and Oba's correction, and vertical levels that of Gake et al., both in our own code, with the film's dielectric constants from perturbation theory in r²SCAN, at Γ in one to three of its cells.", "known_error": "In our tests, mostly on vacancies, H and main-group guests in oxides and nitrides, a site's thermodynamic level in HSE06 moved by 0.05 eV in VASP at the same structures (root mean square), by 0.2 in a cell four times as large, and by 0.2 with 60% more starts, which moved a mean of six sites by 0.1. Most hardly moved, and a few by 1 eV or more. Those starts moved HSE06's vertical levels by 0.4 eV, and formation energies in both HSE06 and r²SCAN by 0.2, apart from two sites in Si₃N₄. Where we compared them, HSE06's gaps of such cells lay from about 1.5 eV under measured ones (SiO₂ and AlN) to about 1 over (Nb₂O₅), so whether a level near an edge is in a real film's gap isn't settled.", "check_against_measurements": "In HSE06, eleven vertical levels in amorphous oxides were 0.9 eV from measured absorption, photoemission and detrapping energies (root mean square), which misses our bar of 0.6, though an absorption also has the attraction that these leave out. The error in a change was 1.2 eV, against 2.1 for predicting none. HSE06's thermodynamic levels in two silicate glasses failed against redox potentials in melts: under 80% of pairs were in order, and changes were worse than predicting none. A melt compensates each charge and these cells don't, and the errors follow the defect's charge, by about 1 eV for each unit.", "definitions": "A level is the Fermi level at which two relaxed charges are equal in energy, whatever barrier lies between them. A vertical level keeps the atoms of its first charge, and has no attraction between electron and hole. Each method's edges are its own highest filled and lowest empty levels of the same cell with nothing added. They can be tail states, and they and the film's own traps can lie on the miscoordinated atoms that a fast quench leaves. U is the level at which a charge gains an electron less that at which it loses one. It is given only at sites where every carrier is on or beside the defect, so its mean needn't be the difference of the mean levels. A carrier counts as spread if under about half of it lies in a sphere of 15 atoms' volume. So small a cell can't hold a shallow, hydrogen-like state. A state with no unpaired electron is spin-restricted. Each method has its own state of each charge, which is the lowest that it found, except that one with a spread carrier has to be 0.7 eV lower to count, and one with a carrier trapped elsewhere 0.5 eV. Charges that weren't tried can be lower, as the film itself can trap further carriers. A bond is any contact within 0.45 Å of the covalent radii's sum that no third atom bridges at over 80°. Formation energies have the Fermi level at the method's own valence edge, and exchange atoms with black P and O₂ molecules. They leave out what the glass itself gained, where undoing the defect shows a gain. An atom's spin or share is that in its Voronoi cell.", "charges_tried": ["+1", "0", "−1"], "site": "5 of 6", "place_angstrom": [2.32, 9.49, 5.63], "bonds_of_the_O_that_was_there_in_r2scan": "Al at 1.77, Al at 1.79, Al at 1.95, La at 2.95 Å", "the_host_cells_atoms_by_number_of_bonds_in_r2scan": {"Al": {"4": 17, "5": 4}, "La": {"5": 2, "6": 3, "7": 13, "8": 3}, "O": {"3": 23, "4": 38, "5": 2}}, "structure_before_relaxing_made_from_the_r2scan_host": {"lattice_angstrom": [[12.096, -0.073, 0.108], [-0.079, 11.02, -0.047], [0.104, -0.046, 11.244]], "positions_angstrom": {"Al1": [0.77, 8.32, 5.55], "Al2": [2.89, 8.77, 4.11], "Al3": [4.6, 5.72, 1.09], "Al4": [5.71, 1.34, 2.55], "Al5": [9.34, 0.6, 2.74], "Al6": [5.94, 9.63, 8.11], "Al7": [11.64, 0.06, 6.78], "Al8": [9.26, 5.46, 4.61], "Al9": [7.1, 4.08, 8.03], "Al10": [11.42, 5.72, 6.35], "Al11": [1.93, 6.3, 7.54], "Al12": [6.08, 7.78, 10.46], "Al13": [5.08, 6.49, 6.6], "Al14": [11.59, 6.5, 3.32], "Al15": [3.02, 8.82, 7.15], "Al16": [7.51, 5.33, 10.33], "Al17": [8.92, 10.6, 7.87], "Al18": [7.37, 9.77, 1.69], "Al19": [12.08, 1.27, 9.54], "Al20": [9.85, -0.16, 10.96], "Al21": [2.77, 9.16, 10.23], "La22": [2.31, 1.0, 4.18], "La23": [10.64, 4.57, 9.66], "La24": [2.7, 2.01, 0.45], "La25": [9.86, 9.1, 4.39], "La26": [9.48, 7.28, 0.85], "La27": [8.74, 2.22, 5.39], "La28": [1.43, 6.04, 11.43], "La29": [11.6, 3.18, 2.11], "La30": [7.63, 3.83, 2.19], "La31": [2.76, 5.39, 3.71], "La32": [8.23, 7.25, 7.61], "La33": [3.66, 0.78, 8.26], "La34": [4.22, 4.38, 9.4], "La35": [6.47, 6.92, 3.92], "La36": [6.75, 1.45, 10.27], "La37": [4.19, 9.48, 1.5], "La38": [0.3, 10.07, 1.31], "La39": [5.9, 10.49, 5.09], "La40": [1.32, 3.11, 7.17], "La41": [5.02, 3.24, 5.57], "La42": [11.62, 8.39, 9.1], "O43": [11.49, 2.68, 8.63], "O44": [7.3, 10.29, 7.16], "O45": [4.6, 9.65, 7.0], "O46": [11.35, 8.01, 2.48], "O47": [9.45, 2.34, 2.91], "O48": [8.75, 7.04, 5.16], "O49": [3.62, 3.14, 7.52], "O50": [7.16, 2.69, 7.01], "O51": [4.24, 8.27, 10.6], "O52": [6.11, 10.66, 2.53], "O53": [11.71, 9.58, 5.78], "O54": [2.76, 3.28, 4.66], "O55": [4.47, 2.16, 10.04], "O56": [4.62, 8.75, 3.91], "O57": [11.27, 0.91, 11.1], "O58": [-0.23, -0.1, 8.42], "O59": [3.54, 6.91, 1.84], "O60": [8.41, 5.06, 8.61], "O61": [12.29, 3.92, 11.41], "O62": [4.32, 0.97, 5.65], "O63": [11.53, 6.98, 5.07], "O64": [2.51, 9.65, 8.6], "O65": [7.77, 4.57, 4.43], "O66": [1.98, 5.44, 9.04], "O67": [6.65, 3.78, 9.73], "O68": [1.1, 1.65, 2.17], "O69": [12.77, 1.2, 6.09], "O70": [11.29, 6.51, 10.73], "O71": [5.56, -0.17, 9.3], "O72": [1.31, 8.35, 10.8], "O73": [10.83, -0.25, 2.89], "O74": [5.66, 6.04, -0.34], "O75": [2.19, 9.79, 2.88], "O76": [5.73, 5.24, 2.34], "O77": [1.04, 5.3, 6.37], "O78": [2.63, 10.62, 0.06], "O79": [8.4, 11.07, 4.15], "O80": [8.85, 0.26, 9.56], "O81": [6.43, 9.0, 0.47], "O82": [10.46, 9.27, 11.1], "O83": [8.1, 8.48, 2.64], "O84": [10.34, 4.51, 5.63], "O85": [10.87, 6.28, 7.9], "O86": [10.03, 5.63, 3.01], "O87": [1.72, 1.71, 9.43], "O88": [9.61, 9.0, 7.96], "O89": [6.29, 7.61, 6.07], "O90": [1.84, 7.41, 4.37], "O91": [8.64, 4.79, 0.24], "O92": [3.54, 7.05, 7.26], "O93": [5.81, 5.16, 7.52], "O94": [4.0, 1.18, 2.36], "O95": [3.38, 4.54, 0.5], "O96": [6.25, 8.08, 8.74], "O97": [9.91, 0.51, 6.69], "O98": [7.94, 7.06, 10.34], "O99": [1.18, 7.84, 7.22], "O100": [4.66, 5.67, 5.09], "O101": [8.62, 0.02, 1.17], "O102": [6.44, 2.14, 1.2], "O103": [12.73, 5.33, 2.68], "O104": [6.43, 2.05, 4.0], "P105": [2.32, 9.49, 5.63]}}, "gap_in_hse06_ev": 5.19, "gap_in_r2scan_ev": 4.09, "levels": [{"charges": "+1/0", "above_valence_edge_in_hse06_ev": 3.79, "below_conduction_edge_in_hse06_ev": 1.41, "above_valence_edge_in_r2scan_ev": 2.89}, {"charges": "0/−1", "above_valence_edge_in_hse06_ev": 2.67, "below_conduction_edge_in_hse06_ev": 2.53, "above_valence_edge_in_r2scan_ev": 1.99}, {"charges": "+1/−1", "above_valence_edge_in_hse06_ev": 3.23, "below_conduction_edge_in_hse06_ev": 1.97, "above_valence_edge_in_r2scan_ev": 2.44}], "vertical_levels": [{"from_charge": "0", "to_charge": "+1", "above_valence_edge_in_hse06_ev": 1.12, "below_conduction_edge_in_hse06_ev": 4.07}, {"from_charge": "0", "to_charge": "−1", "above_valence_edge_in_hse06_ev": 4.17, "below_conduction_edge_in_hse06_ev": 1.02}, {"from_charge": "−1", "to_charge": "0", "above_valence_edge_in_hse06_ev": 1.33, "below_conduction_edge_in_hse06_ev": 3.86}], "u_by_charge_in_hse06_ev": {"0": -1.12}, "states_in_hse06": [{"charge": "+1", "unpaired_electrons": 0, "carriers": "on or beside the defect", "lowest_of_the_charges_tried_at_fermi_levels": "below 3.23 eV", "formation_energy_in_r2scan_ev": 4.53, "correction_included_in_hse06_ev": 0.16, "bonds_of_the_added_P": "O at 1.72, Al at 2.35, Al at 2.38, La at 2.74, La at 2.95 Å", "new_bonds_between_anions": ["O62–P105 at 1.72 Å"], "unpaired_electrons_tried_in_either_method": [0, 2], "starts": {"HSE06": 1, "r²SCAN": 15}, "largest_force_ev_per_angstrom": 0.028, "relaxed_positions_of_atoms_that_moved_over_0.15_angstrom": {"Al1": [0.56, 8.18, 5.59], "Al2": [2.82, 9.14, 4.18], "Al7": [11.63, 0.15, 6.65], "Al15": [3.13, 8.77, 7.26], "Al21": [2.8, 9.06, 10.38], "La22": [2.05, 1.34, 3.91], "La29": [11.47, 3.32, 2.04], "La31": [2.72, 5.61, 3.85], "La33": [3.61, 0.65, 8.59], "O44": [7.37, 10.15, 7.18], "O45": [4.71, 9.57, 7.09], "O49": [3.63, 2.93, 7.54], "O51": [4.24, 8.15, 10.75], "O58": [-0.14, 0.03, 8.27], "O59": [3.49, 6.78, 1.92], "O62": [4.03, 0.6, 5.65], "O64": [2.56, 9.43, 8.75], "O68": [0.93, 1.75, 1.98], "O69": [12.3, 1.53, 5.76], "O72": [1.31, 8.37, 10.98], "O75": [2.13, 9.92, 2.79], "O78": [2.77, 10.66, 0.0], "O90": [1.89, 7.74, 4.57], "O104": [6.23, 1.86, 4.22], "P105": [2.56, 10.67, 5.94]}}, {"charge": "0", "unpaired_electrons": 1, "carriers": "on or beside the defect", "formation_energy_in_r2scan_ev": 7.42, "bonds_of_the_added_P": "Al at 2.30, Al at 2.32, Al at 2.71, La at 2.82, La at 3.03 Å", "atoms_with_most_spin": [{"atom": "P105", "spin": 0.62}, {"atom": "O53", "spin": 0.11, "from_the_added_atom_angstrom": 2.8, "bonds": "Al at 1.75, Al at 1.80, La at 2.40 Å"}], "unpaired_electrons_tried_in_either_method": [1], "starts": {"HSE06": 1, "r²SCAN": 12}, "largest_force_ev_per_angstrom": 0.032, "relaxed_positions_of_atoms_that_moved_over_0.15_angstrom": {"Al1": [0.63, 8.2, 5.61], "Al2": [2.85, 9.0, 4.12], "Al15": [3.04, 8.7, 7.31], "La22": [2.24, 1.28, 3.91], "La27": [8.89, 2.22, 5.41], "La31": [2.76, 5.54, 3.78], "La40": [1.3, 2.97, 7.1], "O44": [7.34, 10.13, 7.18], "O50": [7.31, 2.76, 6.96], "O58": [-0.19, -0.05, 8.27], "O59": [3.38, 6.71, 1.81], "O62": [4.63, 1.0, 5.83], "O64": [2.57, 9.53, 8.74], "O65": [7.71, 4.71, 4.39], "O68": [1.05, 1.75, 2.03], "O69": [12.35, 1.44, 5.77], "O90": [1.9, 7.61, 4.53], "O104": [6.42, 2.19, 3.9], "P105": [2.25, 10.35, 5.89]}}, {"charge": "−1", "unpaired_electrons": 0, "lowest_of_the_charges_tried_at_fermi_levels": "above 3.23 eV", "formation_energy_in_r2scan_ev": 9.41, "correction_included_in_hse06_ev": 0.0, "bonds_of_the_added_P": "Al at 2.28, Al at 2.34, Al at 2.52, La at 2.81, La at 3.05 Å", "unpaired_electrons_tried_in_either_method": [0], "starts": {"HSE06": 1, "r²SCAN": 9}, "largest_force_ev_per_angstrom": 0.019, "relaxed_positions_of_atoms_that_moved_over_0.15_angstrom": {"Al2": [2.89, 9.04, 4.15], "Al3": [4.54, 5.57, 1.05], "Al6": [5.96, 9.48, 8.21], "Al9": [7.25, 4.14, 8.02], "Al15": [3.07, 8.72, 7.26], "Al17": [8.91, 10.47, 8.04], "La22": [2.08, 1.24, 3.83], "La24": [2.62, 2.02, 0.22], "La27": [9.37, 2.2, 5.62], "La29": [11.48, 3.31, 1.99], "La31": [2.69, 5.49, 3.86], "La33": [3.77, 0.68, 8.2], "La37": [4.2, 9.65, 1.54], "La39": [6.02, 10.43, 5.2], "La40": [1.3, 2.92, 7.04], "La41": [5.18, 3.24, 5.62], "O44": [7.39, 9.98, 7.27], "O45": [4.68, 9.44, 7.04], "O50": [7.64, 2.88, 6.94], "O51": [4.23, 8.22, 10.81], "O53": [11.45, 9.39, 5.94], "O59": [3.34, 6.56, 1.85], "O60": [8.39, 5.26, 8.71], "O62": [5.16, 1.06, 6.27], "O63": [11.66, 6.91, 5.05], "O64": [2.62, 9.49, 8.73], "O65": [7.69, 4.82, 4.34], "O68": [0.98, 1.79, 1.95], "O69": [12.04, 1.47, 5.77], "O88": [9.62, 8.91, 8.33], "O90": [1.98, 7.62, 4.57], "O95": [3.39, 4.39, 0.34], "O96": [6.25, 7.92, 8.85], "O97": [9.83, 0.33, 6.83], "O98": [7.85, 7.04, 10.67], "O104": [6.21, 2.3, 3.79], "P105": [2.18, 10.37, 5.86]}}]}